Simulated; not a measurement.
{"formula": "BaCu2S2", "space_group": "I4_1/amd", "property": "band gap", "method": {"name": "HSE06, without phonons or spin–orbit coupling, but for the values that name the coupling", "program": "dft", "known_error": "In our tests on 80 compounds of Cu or Ag, HSE06 missed the measured gap by 0.35 eV on average, and was usually too narrow."}, "structure": {"origin_choice": 2, "cell": {"a": 6.396, "c": 12.222}, "sites": [["Ba", "4a", 0, 0.75, 0.125], ["Cu", "8d", 0, 0, 0.5], ["S", "8e", 0, 0.25, 0.1337]], "relaxed_in": "r²SCAN", "starting_structure": "a guess, made by putting other elements into another crystal's structure, and relaxing or resizing it with learned potentials"}, "values": {"band_gap_eV": 2.71, "gap_type": "direct", "valence_top_at": "Γ", "conduction_bottom_at": "Γ", "least_direct_gap_eV": 2.71, "band_gap_with_spin_orbit_eV": 2.71}, "measured": ["Measured on BaCu2S2 (phase not stated): band gap 2.3 eV.", "Measured on BaCu2S2 (α, Pnma): band gap 2.3 eV."], "ground_state": {"method": "r²SCAN", "program": "dft", "energy_above_hull_meV_per_atom": 49, "band_gap_eV": 1.79, "magnetic_order": "none"}, "notes_on_the_results": {"notes": ["Spin–orbit coupling doesn't change the gap in r²SCAN on this structure, and so is taken not to change HSE06's.", "The remaining notes are on the crystal's structure and ground state.", "The crystal lies 49 meV per atom above another structure of this formula, one from our own calculations in space group P2_1/c.", "Another structure of this formula, a measured one (COD 1521193) in space group Pnma, lies 39 meV per atom below the crystal."]}, "run_times": {"this_property": ["HSE06 single point with band energies (10 atoms, 75 k-points, bands at 2 k-points): 18 s on 16 vCPUs (AMD EPYC).", "r²SCAN+SOC single point with band energies (10 atoms, 36 k-points, with a search for the band edges over many further k-points): 14 s on 16 vCPUs (Intel Xeon).", "Together these used 8.5 vCPU-minutes.", "Of these, the runs added for a study of the band edges with spin–orbit coupling (methods run: r²SCAN+SOC) used 3.7 vCPU-minutes.", "A calculation may also rest on runs that weren't added for it."]}}